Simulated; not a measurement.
{"formula": "KCuCoBr5", "space_group": "C2/c", "property": "relaxed structure and formation energy", "method": {"name": "r²SCAN+U+rVV10 (U = 2.3 eV on Co)", "program": "dft", "known_error": "On oxides and halides with a U in our tests, it missed measured formation enthalpies by 0.03 eV per atom and volumes by 2% on average. Its competing phases and elements may have used any of our builds. Put on one zero, their energies agreed within 0.13 meV per atom in nine of ten, but about one magnetic run in fifty ended in another state."}, "notes": ["A learned potential took the relaxation's first steps, and DFT finished it. No distortion of lower symmetry was looked for, except any that an order of spins or orbitals brings, so the crystal may be unstable against one.", "The hull is built from a list of measured and predicted phases of these elements, in the same method. Most of those were relaxed by a learned potential and then loosely by DFT, which in a few left the potential's cell as it was.", "The energies of the metals with a U, and of O₂, F₂ and Cl₂, each have a shift that is fitted to measured formation enthalpies.", "A label such as Br1 counts that element's sites, in the structure's order.", "The formation energy is relative to bcc K, fcc Cu, Co's fitted energy and solid Br₂.", "Our list of phases has no other structure of this formula, so none was compared.", "r²SCAN binds monovalent Cu in halides too weakly against divalent Cu and the metal, by 0.3 to 0.5 eV for each Cu atom in our tests against measurement. So it makes the real CuCl, CuBr and CuI unstable, and halides with less Cu too stable.", "Its gap is called direct or indirect in the zone of the magnetic cell, which is twice as large as the crystal's primitive cell and folds its bands.", "r²SCAN+U+rVV10 can choose the wrong magnetic order, or give one to a crystal that really has none."], "caution": "Some of these results are doubtful; see the notes after them.", "structure": {"cell": {"a": 9.255, "b": 11.631, "c": 8.98, "beta": 109.11}, "sites": [["K", "4e", 0, 0.3622, 0.25], ["Cu", "4a", 0, 0, 0], ["Co", "4e", 0, 0.6999, 0.25], ["Br", "4e", 0, 0.0767, 0.25], ["Br", "8f", 0.1274, 0.1809, 0.6093], ["Br", "8f", 0.176, 0.4131, 0.9518]], "relaxed_in": "r²SCAN+U+rVV10 (U = 2.3 eV on Co)", "before_relaxation": {"source": "a calculated one from the Alexandria database", "space_group": "C2/c", "cell": {"a": 9.83, "b": 11.99, "c": 8.965, "beta": 106.59}, "sites": [["K", "4e", 0, 0.3598, 0.25], ["Cu", "4a", 0, 0, 0], ["Co", "4e", 0, 0.7049, 0.25], ["Br", "4e", 0, 0.0789, 0.25], ["Br", "8f", 0.125, 0.1796, 0.6174], ["Br", "8f", 0.1567, 0.4075, 0.9375]]}}, "values": {"formation_energy_eV_per_atom": -0.869, "energy_above_hull_meV_per_atom": 44, "band_gap_eV": 0.78, "gap_is_direct": false, "least_direct_gap_eV": 0.79, "density_g_per_cm3": 4.08, "volume_Å3_per_atom": 28.54, "magnetic_order": "antiferromagnetic", "kind_of_order_is_decided_in_this_method": true, "net_moment_μB_per_formula_unit": 0.0, "dimensions_of_bonding": 3, "is_polar": false, "nearest_neighbours_Å": {"Co–Br": 2.39, "Cu–Br": 2.42, "K–Br": 3.29}, "neighbours": {"K": "9 Br at 3.29 to 3.71 Å", "Cu": "6 Br (2 at 2.42, 2 at 2.45 and 2 at 3.06 Å) [CuBr₆ octahedron, uneven bonds, angles 85 to 95°]", "Co": "4 Br (2 at 2.39 and 2 at 2.43 Å) [CoBr₄ tetrahedron, angles 104 to 113°]", "Br1": "2 Cu at 2.42 Å (137° apart) and 1 K at 3.32 Å", "Br2": "1 Co at 2.43 Å, 1 Cu at 2.45 Å (Co–Br–Cu 117°) and 2 K at 3.30 and 3.71 Å", "Br3": "1 Co at 2.39 Å, 1 Cu at 3.06 Å and 2 K at 3.29 and 3.61 Å"}, "shortest_distances_of_other_pairs_Å": {"K–Co": 3.93}, "lowest_mixture_of_other_formulas": [{"formula": "KCoBr3", "space_group": "Pnma", "share_of_atoms": 0.625, "formation_energy_eV_per_atom": -1.208, "structure_is_by_analogy": true}, {"formula": "CuBr2", "space_group": "C2/m", "share_of_atoms": 0.375, "formation_energy_eV_per_atom": -0.422, "structure_is_from": "the Materials Project"}], "energy_above_that_mixture_meV_per_atom": 44}, "notes_on_the_results": {"notes": ["Through its 6 Br, Cu shares corners with 2 Cu (Cu–Br–Cu 137°) and 4 Co. Through its 4 Br, Co shares corners with 4 Cu. That count leaves out K.", "In its magnetic order, a distortion shifts atoms by up to 0.09 Å, which is averaged out in the structure that is given. Before that averaging, Cu has 6 Br (4 at 2.41 to 2.46 and 2 at 2.95 to 3.17 Å).", "Occupations of the d shells' natural orbitals, out of 1 for each spin, with U = 2.3 eV on Co: Co, majority 1.00 × 4, 0.99 and minority 0.99 × 2, 0.13, 0.12, 0.11.", "The electrons with a U may settle in several states, and this is the lowest that a search found in this cell.", "The crystal has moments on Cu, which has no U, and in our tests on such compounds the gap in r²SCAN+U+rVV10 was typically a third of HSE06's."]}, "run_times": {"relaxation_and_ground_state": ["The learned potential PET-OMat, first guess at the structure, which DFT may not use (16 atoms): 9 s on 4 vCPUs (AMD EPYC).", "r²SCAN+U+rVV10 single point, 3 runs (16 atoms): from 19 s (30 k-points, light settings) to 58 s (18 k-points, spin-polarised) on 4 vCPUs (Intel Xeon), summing to 2.1 min.", "r²SCAN+U+rVV10 single point, 83 runs: from 9 s (16 atoms, 30 k-points, spin-polarised, light settings) to 5.7 min (32 atoms, 64 k-points, spin-polarised) on 16 vCPUs (Intel Xeon), summing to 65 min.", "r²SCAN+U+rVV10 search for the lowest filling of the orbitals, 2 runs (16 atoms, spin-polarised, light settings): 6.2 min (9 k-points) and 8.0 min (8 k-points) on 4 vCPUs (Intel Xeon).", "r²SCAN+U+rVV10 search for the lowest filling of the orbitals (32 atoms, 4 k-points, spin-polarised, light settings): 43 s on 16 vCPUs (Intel Xeon).", "r²SCAN+U+rVV10 relaxation, 9 runs (spin-polarised): from 24 s (16 atoms, 45 k-points, 2 steps) to 7.4 min (32 atoms, 60 k-points, 5 steps) on 16 vCPUs (Intel Xeon), summing to 24 min.", "r²SCAN+U+rVV10 single point, 6 runs (spin-polarised): from 98 s (16 atoms, 3×3×3 k-mesh) to 6.8 min (64 atoms, 12 k-points, light settings) on 16 vCPUs (Intel Xeon), summing to 17 min.", "r²SCAN+U+rVV10 single point with band energies, 2 runs (32 atoms, 60 k-points, spin-polarised): 5.1 min (bands at 51 k-points) and 5.1 min (bands at 106 k-points) on 16 vCPUs (Intel Xeon).", "Together these used 32 vCPU-hours."]}}